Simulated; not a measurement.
{"material": "amorphous Ta₆₅La₁₇Hf₁₀Bi₈ oxide", "family": "optical oxide films and glasses", "design": {"base": "Ta", "second": "Hf", "second_percent": 10, "third": "La", "third_percent": 17, "fourth": "Bi", "fourth_percent": 8}, "nominal_atomic_percent": {"Bi": 2.5, "Hf": 3.12, "La": 5.31, "O": 68.75, "Ta": 20.31}, "method": "One cell of this glass, which learned potentials quenched from the melt and DFT then relaxed. One cell's values scatter about the glass's. Springs kept the hot anions from pairing. So fast a quench leaves more disorder than a real glass has, and the composition may really crystallise or unmix. VASP then calculated the cells in r²SCAN+rVV10 at one k-point, without spin. A cell counts as relaxed if no force is over 0.15 eV/Å. A learned potential proposes how the ions follow a strain or a field, and directions in which it slides are pinned. That can leave one cell's modulus a fifth too high. The moduli are Voigt's averages, an upper bound. Neighbours are counted within 1.32 times the cation's usual distance to its three nearest anions, and their means are over the cations. The mean bond length averages each kind of bond's median. The formation energy is from the elements' crystals and molecules, whose runs had their own cutoff and k-meshes, with no correction. The electrons' responses are plain r²SCAN's. The spectrum is of independent electrons on a finer mesh, with the empty bands raised by HSE06's shift. Tauc's line is fitted where α is 30,000 to 200,000 per cm, and no gap is given where it ends well below the cells' lowest transitions. The index is at 633 nm, from ε∞ in a finite field, with that spectrum's dispersion.", "check_against_measurements": {"summary": "Against measurements on dense films and bulk glasses of oxides and oxynitrides, this method's mean error, and its root-mean-square error in a change, were: density 1% low and 5% (45 cases); Young's modulus 18% low and 21% (29 cases); index 1% high and 3% (34 cases); dielectric constant κ 3% low and 37% (76 cases); Tauc gap 13% low and 23% (31 cases, and 1 with no value). Over amorphous materials of all sorts, they were 1% high and 2% for 50 bond lengths, and 1% high and 13% for 53 coordination numbers. No formation energy or thermal conductivity was compared.", "properties": {"density": {"bar": "met", "least_change_taken_as_resolved": "12%"}, "Young's modulus": {"bar": "missed, with an error in a change of 21% (23% among films), against a bar of 11% and 64% for predicting no change", "least_change_taken_as_resolved": "26%"}, "refractive index": {"bar": "missed, with an error in a change of 4.1% among films, against a bar of 3.5% and 19% for predicting no change", "least_change_taken_as_resolved": "7%"}, "dielectric constant κ": {"bar": "missed, with an error in a change of 37% (45% among films), against a bar of 15% and 90% for predicting no change", "least_change_taken_as_resolved": "57%"}, "Tauc gap": {"bar": "missed, with an error in a change of 23%, against a bar of 9% and 39% for predicting no change", "least_change_taken_as_resolved": "26%"}, "mean bond length": {"bar": "missed, with an error in a change of 2.7% among films, against a bar of 2% and 22% for predicting no change", "least_change_taken_as_resolved": "4%"}, "mean coordination number": {"bar": "missed, with an error in a change of 13% (15% among films), against a bar of 10% and 69% for predicting no change", "least_change_taken_as_resolved": "17%"}}}, "atoms_in_the_cell": {"Bi": 2, "Hf": 3, "La": 6, "O": 68, "Ta": 20}, "density_g_per_cm3": 7.876, "youngs_modulus_gpa": 102.824, "mean_coordination": 6.097, "mean_bond_length_angstrom": 2.127, "formation_energy_ev_per_atom": -3.19, "bulk_modulus_gpa": 96.554, "shear_modulus_gpa": 38.874, "failures": [], "structure_from_the_learned_potential": {"cubic_cell_side_angstrom": 11.15, "positions_angstrom": {"Bi": [[10.692, 4.932, 4.486], [6.495, 4.466, 7.804]], "Hf": [[6.489, 8.481, 2.124], [8.252, 10.546, 4.093], [3.544, 2.31, 8.446]], "La": [[0.026, 4.7, 8.752], [5.054, 2.881, 0.5], [6.623, 8.474, 9.665], [10.758, 3.263, 1.062], [0.478, 8.556, 10.206], [4.266, 6.218, 3.8]], "O": [[3.411, 9.726, 0.204], [0.556, 2.622, 9.979], [7.644, 1.724, 7.624], [6.368, 6.169, 6.549], [6.402, 10.266, 3.16], [0.363, 8.448, 6.277], [0.652, 8.371, 1.412], [8.565, 9.112, 5.515], [2.219, 2.037, 1.628], [6.672, 1.943, 2.849], [4.515, 8.243, 2.26], [10.452, 7.113, 8.613], [6.491, 7.515, 4.054], [3.552, 6.675, 6.087], [4.508, 0.619, 1.601], [9.75, 1.027, 10.758], [0.936, 10.783, 5.53], [9.061, 6.644, 6.025], [1.69, 1.846, 4.397], [5.728, 8.931, 6.326], [3.393, 1.487, 10.342], [7.08, 5.741, 9.581], [6.995, 1.239, 10.967], [2.557, 6.621, 2.246], [6.138, 4.86, 3.503], [3.237, 9.583, 6.713], [2.079, 10.419, 2.149], [4.264, 2.326, 3.688], [0.793, 5.25, 6.276], [9.294, 4.072, 7.4], [10.541, 10.271, 3.642], [6.817, 9.743, 0.547], [5.603, 10.728, 8.334], [9.476, 6.534, 1.093], [8.001, 8.238, 7.812], [9.411, 4.478, 10.56], [10.771, 1.566, 2.63], [1.076, 11.03, 10.68], [1.834, 0.755, 8.189], [2.012, 8.878, 8.594], [0.99, 5.032, 0.016], [2.599, 7.387, 11.091], [3.553, 4.382, 2.006], [4.07, 10.884, 4.551], [9.262, 0.822, 5.165], [4.725, 7.62, 8.778], [4.168, 1.218, 6.924], [2.273, 6.227, 8.211], [8.438, 8.757, 2.823], [5.526, 2.437, 9.196], [9.568, 9.327, 0.39], [10.588, 2.847, 5.226], [0.906, 4.174, 3.009], [2.241, 8.538, 3.821], [10.726, 7.573, 3.678], [6.476, 0.291, 5.302], [9.099, 4.086, 2.787], [2.979, 4.389, 4.841], [1.993, 3.485, 7.809], [7.787, 3.271, 5.256], [10.966, 10.155, 8.358], [4.349, 4.153, 7.493], [10.331, 1.577, 7.797], [3.857, 4.627, 10.583], [7.038, 4.158, 0.99], [8.56, 0.2, 2.158], [7.991, 10.593, 9.484], [6.949, 7.106, 0.699]], "Ta": [[0.595, 8.988, 4.443], [11.114, 0.983, 9.451], [2.565, 3.079, 3.218], [5.2, 0.68, 3.328], [1.451, 10.325, 7.331], [8.311, 10.998, 0.39], [6.763, 0.857, 9.031], [2.694, 8.561, 1.691], [3.317, 7.736, 7.69], [4.961, 10.787, 6.242], [9.956, 8.108, 1.898], [9.717, 7.932, 7.106], [11.101, 1.099, 4.312], [7.949, 5.468, 0.093], [7.411, 3.581, 3.442], [9.12, 2.445, 6.557], [2.671, 0.279, 0.61], [7.069, 7.733, 5.822], [2.65, 4.905, 6.646], [2.672, 5.556, 0.54]]}}, "structure_relaxed_by_dft": {"cubic_cell_side_angstrom": 11.104, "positions_angstrom": {"Bi": [[10.609, 4.956, 4.457], [6.475, 4.419, 7.808]], "Hf": [[6.484, 8.445, 2.137], [8.221, 10.507, 4.087], [3.485, 2.306, 8.425]], "La": [[11.078, 4.616, 8.667], [5.041, 2.823, 0.501], [6.618, 8.428, 9.645], [10.762, 3.253, 1.052], [0.474, 8.476, 10.173], [4.227, 6.248, 3.8]], "O": [[3.367, 9.7, 0.204], [0.606, 2.594, 9.955], [7.572, 1.719, 7.572], [6.348, 6.118, 6.531], [6.379, 10.221, 3.149], [0.404, 8.426, 6.243], [0.666, 8.343, 1.413], [8.533, 9.097, 5.522], [2.171, 2.048, 1.621], [6.623, 1.943, 2.781], [4.52, 8.216, 2.237], [10.422, 7.062, 8.573], [6.478, 7.479, 4.047], [3.531, 6.661, 6.077], [4.456, 0.608, 1.6], [9.698, 1.057, 10.724], [0.979, 10.743, 5.48], [9.04, 6.642, 5.989], [1.693, 1.869, 4.401], [5.717, 8.884, 6.313], [3.354, 1.474, 10.311], [7.077, 5.712, 9.564], [6.955, 1.235, 10.924], [2.56, 6.579, 2.189], [6.079, 4.867, 3.502], [3.233, 9.537, 6.697], [2.053, 10.37, 2.195], [4.25, 2.326, 3.687], [0.763, 5.24, 6.249], [9.142, 4.1, 7.316], [10.508, 10.215, 3.623], [6.789, 9.708, 0.557], [5.558, 10.641, 8.319], [9.479, 6.497, 1.052], [7.981, 8.205, 7.796], [9.365, 4.409, 10.504], [10.721, 1.561, 2.619], [1.028, 10.965, 10.66], [1.796, 0.754, 8.169], [2.017, 8.858, 8.583], [0.999, 5.021, 11.065], [2.606, 7.369, 11.01], [3.543, 4.351, 1.959], [4.04, 10.824, 4.534], [9.244, 0.798, 5.177], [4.735, 7.527, 8.773], [4.144, 1.199, 6.924], [2.257, 6.184, 8.209], [8.424, 8.712, 2.849], [5.482, 2.421, 9.163], [9.531, 9.3, 0.402], [10.538, 2.847, 5.206], [0.903, 4.197, 2.99], [2.304, 8.438, 3.809], [10.716, 7.526, 3.671], [6.445, 0.309, 5.279], [9.077, 4.118, 2.736], [2.96, 4.401, 4.801], [1.936, 3.455, 7.75], [7.751, 3.224, 5.141], [10.887, 10.109, 8.302], [4.299, 4.111, 7.447], [10.261, 1.664, 7.789], [3.878, 4.584, 10.478], [7.005, 4.133, 1.051], [8.526, 0.216, 2.171], [7.968, 10.55, 9.443], [6.958, 7.07, 0.72]], "Ta": [[0.658, 8.964, 4.404], [11.055, 0.98, 9.4], [2.559, 3.108, 3.224], [5.173, 0.678, 3.325], [1.447, 10.266, 7.297], [8.288, 10.963, 0.396], [6.711, 0.84, 8.991], [2.699, 8.532, 1.677], [3.316, 7.693, 7.701], [4.933, 10.723, 6.227], [9.928, 8.071, 1.902], [9.705, 7.937, 7.082], [11.068, 1.099, 4.301], [7.94, 5.428, 0.122], [7.356, 3.602, 3.327], [9.029, 2.446, 6.483], [2.61, 0.301, 0.634], [7.067, 7.68, 5.815], [2.627, 4.896, 6.625], [2.692, 5.524, 0.48]]}}, "run_times": ["melt and quench on the learned potential PET-MAD-S 1.6 (with VASP's single points, to correct its pressure), 6 runs (99 to 100 atoms): 9,564 to 16,061 s each on 4 vCPUs (AMD EPYC).", "r²SCAN+rVV10 relaxation in VASP, 6 runs (99 to 100 atoms): 1,614 to 3,533 s each on 16 vCPUs (AMD EPYC, Intel Xeon).", "r²SCAN response to a field in VASP, 4 runs (99 to 100 atoms): 1,504 to 2,769 s each on 16 vCPUs (AMD EPYC, Intel Xeon).", "r²SCAN+rVV10 force constants in VASP, 4 runs (99 to 100 atoms): 811 to 1,257 s each on 16 vCPUs (AMD EPYC, Intel Xeon).", "r²SCAN+rVV10 elastic constants in VASP, 6 runs (99 to 100 atoms): 1,318 to 2,167 s each on 16 vCPUs (AMD EPYC, Intel Xeon).", "HSE06 levels in VASP, 4 runs (99 to 100 atoms): 358 to 602 s each on 16 vCPUs (AMD EPYC, Intel Xeon).", "r²SCAN optical spectrum in VASP, 4 runs (99 to 100 atoms): 906 to 1,251 s each on 16 vCPUs (AMD EPYC)."]}